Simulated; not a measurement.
{"formula": "C3H3InO6", "space_group": "P6_3", "property": "point defect", "of": {"defect": "Al on In's site"}, "method": {"name": "r²SCAN+rVV10 supercell at one k-point, searched from several starting structures in PBEsol, corrected for its size, and set against HSE06's band edges", "program": "VASP 6.6.1, with our DFT code for the band edges and the permittivity, and pydefect 0.10.1 for the correction"}, "notes": ["Charges from +2 to −2 were calculated, in a supercell of 156 atoms whose images lie 12.5 Å apart. There, at one mean-value k-point, away from Γ, VASP relaxed 17 defect structures with PBEsol, and then, with r²SCAN+rVV10, the best at each charge that the defect held. A relaxation stops, often at its first step in the second functional, once it is predicted to gain under 4 meV more in the first or 8 meV in the second, and that gain is counted. One that runs out of steps may have up to 50 meV left. The size correction (after Kumagai and Oba) uses a static permittivity of 4.6 to 5.0 by axis.", "An electron that might trap itself beside it wasn't sought. This Al has its usual valence at a charge of 0, so at −2 the last electrons may be trapped on the host's atoms beside it. Only the nearest neighbours are listed, so longer bonds may be left out.", "The remaining notes are on the crystal's structure and ground state.", "The gap in r²SCAN+rVV10 is typically 20 to 30% too narrow, by our tests."], "caution": "Some of these results are doubtful; see the notes after them.", "values": {"stable_charges": null, "transition_levels": null, "formation_energy_with_fermi_level_at_valence_band_top_eV": null, "formation_energy_with_fermi_level_in_mid_gap_eV": null}, "structure": {"cell": {"a": 12.521, "c": 6.734}, "sites": [["In", "6c", 0.0199, 0.3458, 0], ["H", "6c", -0.0148, 0.1419, 0.6744], ["H", "6c", 0.2039, 0.6971, 0.788], ["H", "6c", 0.2197, 0.5382, 0.268], ["C", "6c", 0.0802, 0.2182, 0.6601], ["C", "6c", 0.1251, 0.6066, 0.8239], ["C", "6c", 0.2243, 0.7639, 0.2827], ["O", "6c", 0.0196, 0.5775, 0.7601], ["O", "6c", 0.0477, 0.8485, 0.5531], ["O", "6c", 0.1124, 0.3187, 0.7478], ["O", "6c", 0.1469, 0.5374, 0.9313], ["O", "6c", 0.1555, 0.6815, 0.4043], ["O", "6c", 0.1736, 0.3647, 0.1812]], "relaxed_in": "r²SCAN+rVV10", "starting_structure": "a measured one from the Crystallography Open Database"}, "ground_state": {"method": "r²SCAN+rVV10", "program": "our DFT code", "energy_above_hull_meV_per_atom": 130, "magnetic_order": "none"}, "notes_on_the_results": {"notes": ["The band edges are HSE06's, by our DFT code, 6.8 eV apart. Aligned by the mean electrostatic potential, HSE06's valence-band top lies 0.78 eV below r²SCAN+rVV10's, and its conduction-band bottom 0.57 eV above r²SCAN+rVV10's, whose gap is 5.46 eV with the supercell's settings. Unless it is said below, a deep level stays put while those edges move, so its depth changes by that edge's shift.", "The defect's levels aren't settled, since at a charge of −2 the whole cell rearranged.", "The study goes on without counting those runs of the defect, so none of the numbers below is settled. The perfect crystal itself may gain by the distortion that one of the defect's states sets off. As the Fermi level rises through the gap, the defect's charge goes from 0 to −2. (0/−2) lies 5.24 eV above the valence-band top and 1.56 eV below the conduction-band bottom. It takes more than one electron at once (negative U), and there the charge −1 lies 0.53 eV higher.", "At a charge of 0, it has 6 O at 1.87 to 1.91 Å, where In had 6 O at 2.15 to 2.19 Å. At a charge of −2, it has 6 O at 1.86 to 1.93 Å, where In had 6 O at 2.15 to 2.19 Å, and one O atom has moved 1.6 Å off its site.", "Formation energy, not settled: 0.19 eV with the Fermi level in mid-gap (0.19 eV at the valence-band top and −2.93 eV at the conduction-band bottom), with chemical potentials, counted from the elements at 0 K, of −5.40 eV for Al and −1.72 eV for In, in equilibrium with elemental C, solid CO₂ from the Materials Project, solid In(OH)₃ from the Materials Project, solid AlO(OH) from the Materials Project and solid InO(OH) from the Materials Project. By these energies the crystal can't form from H₂ and O₂ at 1000 K and 1 bar (−0.71 eV for H and −1.10 eV for O), so, of the growths that its competing phases allow, the one that needs the least of those gases is taken, whether or not it is the best. Where the energy is below zero, the defect would form until it had moved the Fermi level. These energies put the crystal 130 meV per atom above its competing phases of other formulas, so it is taken as level with them, which narrows the chemical potentials' range or fixes them.", "At a charge of −2 at least one starting structure didn't settle, or rearranged the whole cell, and is left out.", "These further numbers aren't settled. Another state at a charge of −2 isn't counted, since the whole cell rearranged. If it is counted, then by r²SCAN+rVV10's own states, at 0, −1 and −2, (0/−2) lies 1.69 eV below the conduction-band bottom. At a charge of +1 the search for a trapped hole found one that is bound by 1.12 eV, but only 24% of it lies on its leading atom. The distortion that traps the hole costs 2.36 eV, so that its light would peak at 3.32 eV."], "on_the_method": {"known_error": "This sort of defect wasn't checked systematically, but donors' levels deeper than 0.1 eV were 0.4 eV from measured ones on average, and anion vacancies' 0.6 eV; formation energies were 0.5 eV off for Schottky and Frenkel pairs, nearly all in halides, and a like calculation of neutral oxygen vacancies was 0.8 eV off."}}, "run_times": {"this_property": ["Our DFT code, r²SCAN single point, 2 runs (78 atoms): 17 s (16 k-points) and 25 s (54 k-points) on 16 vCPUs.", "Our DFT code, r²SCAN single point with band energies, 3 runs (78 atoms): from 13 s (16 k-points, bands at 3 k-points) to 29 s (16 k-points, bands at 28 k-points) on 16 vCPUs (AMD EPYC), summing to 61 s.", "Our DFT code, HSE06 single point (78 atoms, 12 k-points): 3.9 min on 32 vCPUs (Intel Xeon).", "Our DFT code, r²SCAN DFPT Γ-point phonons, permittivity and Born charges with their ground state (78 atoms, 16 k-points, further k-points of its own for the field's response): 7.1 min on 16 vCPUs (AMD EPYC).", "pydefect, finite-size charge corrections, 24 runs: 2 to 4 s each on 4 vCPUs, summing to 56 s.", "Its runs, timed or not, include those on the perfect crystal, and any on an element, but not those behind its hull of competing phases."]}}